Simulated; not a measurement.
{"formula": "CsGeCl3", "space_group": "R3m", "property": "the band gap as a Kohn–Sham gap plus an explicit derivative discontinuity", "method": {"name": "the GLLB-SC potential, starting from the crystal as relaxed in r²SCAN+rVV10", "program": "GPAW 26.7.0", "run_in": "GLLB-SC", "in_general": "Kuisma and colleagues' potential (2010) models exact exchange, and jumps when an electron is added. It runs self-consistently on the ground state's structure, in any antiferromagnetic order, without spin–orbit coupling. Against measured gaps (Tran and Blaha's list, 2017), at measured cells, ours err by 0.35 eV without bias for 29 common s–p semiconductors. They average 0.8 eV too high for 19 wide-gap insulators, and 0.9 too low for four copper(I) compounds. GPAW gives the levels and the discontinuity, and our own scripts find the band edges. Any check in JDFTx uses pseudopotentials from an atomic solver of our own, since it can't read GPAW's files."}, "values": {"band_gap_in_GLLB-SC_in_eV": 2.82, "excess_of_the_least_direct_gap_over_the_band_gap_in_GLLB-SC_in_eV": 0}, "structure": {"cell": {"a": 7.573, "c": 9.294}, "sites": [["Cs", "3a", 0, 0, 0], ["Ge", "3a", 0, 0, 0.4859], ["Cl", "9b", 0.1534, 0.8466, 0.3485]], "relaxed_in": "r²SCAN+rVV10", "starting_structure": "a calculated one from the Materials Project"}, "notes_on_the_results": {"notes": ["Band gap in GLLB-SC, by GPAW, on the structure that r²SCAN+rVV10 gave: 2.82 eV, direct, at the zone-boundary point k = (0, 0, 1.5). Here k is in the reciprocal axes of the conventional cell.", "The Kohn–Sham levels lie 2.07 eV apart, and the derivative discontinuity raises the empty ones by 0.75 eV.", "Band gap in r²SCAN+rVV10 itself, by our DFT code in the ground state: 1.99 eV, direct, at the zone-boundary point k = (0, 0, 1.5)."]}, "run_times": {"this_calculation": ["GPAW, GLLB-SC ground state and band-edge search (5 atoms, 54 k-points): 57 s on 16 vCPUs (AMD EPYC)."]}}